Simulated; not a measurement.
{"formula": "Ag2FeF6", "space_group": "C2/m", "property": "phonon spectrum", "method": {"name": "harmonic phonons by finite displacements in r²SCAN+U", "program": "Our DFT code for the forces and phonopy 4.13 for the dynamical matrices, with our own scripts for the force constants, their interpolation and the sums", "known_error": "In our tests of r²SCAN, 11 of 136 crystals with a measured structure had an imaginary mode, and in 7 crystals whose lowest mode was at 20i to 73i cm⁻¹, VASP's lay within 9 cm⁻¹ of it. Those tests had phonopy's usual interpolation, and not this one, which hasn't been tested against measurement. It's least sure for the softest sound waves, which it can make too stiff or too soft, above all in layers, chains or molecules."}, "notes": ["The force constants are from frozen waves at 6 distinct wavevectors, on a superlattice that is at least 9 Å across. The softest waves were calculated again with more k-points.", "The electrons are smeared by 0.15 eV, which weakens any anomaly that comes from the Fermi surface.", "The zone's boundary is listed only where a wave doubles the cell.", "The forces are those of its calculated ferrimagnetic order at 0 K.", "r²SCAN can invent an imaginary mode in a magnetic metal: in our test it gave a stable ferromagnet (hcp Co) a large one, in two programs.", "The k-points can move a metal's low modes far: in our tests a denser mesh raised one by half in one metal, and made a large imaginary one real in another.", "A negative frequency is an imaginary one.", "Wavevectors q are in the reciprocal axes of the conventional cell. After ≡ comes the shortest equivalent one.", "The remaining notes are on the crystal's structure and ground state.", "r²SCAN+U can choose the wrong magnetic order, or give one to a crystal that really has none."], "caution": "Some of these results are doubtful; see the notes after them.", "structure": {"cell": {"a": 5.479, "b": 9.457, "c": 4.752, "beta": 94.23}, "sites": [["Ag", "4g", 0, 0.3438, 0], ["Fe", "2c", 0, 0, 0.5], ["F", "4i", 0.2789, 0, 0.2832], ["F", "8j", 0.1554, 0.1467, 0.7389]], "relaxed_in": "r²SCAN+U (U = 2.5 eV on Fe)", "starting_structure": "a calculated one, made by putting other elements into a structure from the Materials Project or the Crystallography Open Database and relaxing it with the learned potential PET-OMat"}, "values": {"has_imaginary_modes": true, "most_imaginary_frequency_cm-1": -57, "most_imaginary_at": "q = (1, 0, 0) ≡ (0, 1, 0)", "highest_frequency_cm-1": 503, "optical_frequencies_at_gamma_cm-1": [35, 85, 99, 125, 133, 145, 145, 147, 165, 182, 215, 217, 218, 248, 254, 273, 275, 281, 364, 389, 401, 420, 458, 488], "frequencies_at_zone_boundary_cm-1": {"q = (1, 0, 0) ≡ (0, 1, 0)": [-57, 15, 66, 74, 79, 98, 102, 105, 110, 126, 153, 171, 171, 201, 211, 232, 256, 267, 274, 277, 307, 361, 376, 382, 424, 468, 483], "q = (0, 0, 1/2)": [-54, 69, 80, 82, 95, 98, 109, 110, 120, 134, 143, 145, 147, 181, 229, 233, 253, 254, 258, 271, 296, 323, 370, 382, 444, 469, 491], "q = (1/2, 1/2, 1/2)": [32, 57, 61, 67, 68, 84, 95, 120, 130, 135, 136, 171, 193, 197, 206, 239, 243, 273, 281, 286, 305, 336, 381, 385, 433, 464, 477], "q = (1, 0, 1/2) ≡ (0, 1, 1/2)": [33, 58, 60, 74, 79, 102, 117, 118, 136, 146, 159, 168, 170, 175, 192, 212, 251, 254, 270, 278, 307, 331, 386, 400, 433, 468, 490], "q = (1/2, 1/2, 0)": [37, 51, 52, 76, 91, 92, 109, 120, 125, 135, 145, 158, 166, 200, 217, 224, 227, 239, 272, 277, 307, 323, 374, 384, 442, 470, 498]}, "dispersion_cm-1": {"(ζ, 0, 0)": {"ζ = 0": [0, 0, 0, 35, 85, 99, 125, 133, 145, 145, 147, 165, 182, 215, 217, 218, 248, 253, 273, 275, 281, 364, 389, 401, 420, 458, 488], "ζ = 1/2*": [15, 52, 57, 75, 83, 107, 116, 117, 125, 131, 144, 151, 185, 185, 215, 226, 231, 236, 269, 285, 307, 324, 365, 390, 440, 470, 499], "ζ = 1": [-57, 15, 66, 74, 79, 98, 102, 105, 110, 126, 153, 171, 171, 201, 211, 232, 256, 267, 274, 277, 307, 361, 376, 382, 424, 468, 483]}, "(0, ζ, 0)": {"ζ = 0": [0, 0, 0, 35, 85, 99, 125, 133, 145, 145, 147, 165, 182, 215, 217, 218, 248, 253, 273, 275, 281, 364, 389, 401, 420, 458, 488], "ζ = 1/2*": [-24, 13, 46, 67, 81, 91, 110, 119, 133, 135, 153, 170, 186, 192, 210, 240, 243, 260, 266, 283, 296, 361, 380, 394, 427, 459, 484], "ζ = 1": [-57, 15, 66, 74, 79, 98, 102, 105, 110, 126, 153, 171, 171, 201, 211, 232, 256, 267, 274, 277, 307, 361, 376, 382, 424, 468, 483]}, "(0, 0, ζ)": {"ζ = 0": [0, 0, 0, 35, 85, 99, 125, 133, 145, 145, 147, 165, 182, 215, 217, 218, 248, 253, 273, 275, 281, 364, 389, 401, 420, 458, 488], "ζ = 1/4*": [-29, 46, 50, 67, 91, 99, 106, 120, 125, 148, 148, 158, 169, 208, 220, 231, 244, 249, 269, 278, 279, 353, 365, 401, 430, 462, 491], "ζ = 1/2": [-54, 69, 80, 82, 95, 98, 109, 110, 120, 134, 143, 145, 147, 181, 229, 233, 253, 254, 258, 271, 296, 323, 370, 382, 444, 469, 491]}}, "density_of_states": {"bin_width_cm-1": 40, "percent_of_modes": [4, 11, 13, 14, 9, 9, 11, 7, 4, 5, 6, 4, 3], "percent_imaginary": 0.8}, "mean_frequency_cm-1": null, "zero_point_energy_meV_per_atom": null, "vibrational_entropy_J_per_K_mol_atoms": null, "isochoric_heat_capacity_J_per_K_mol_atoms": null}, "ground_state": {"method": "r²SCAN+U", "program": "our DFT code", "energy_above_hull_meV_per_atom": 39, "magnetic_order": "ferrimagnetic"}, "notes_on_the_results": {"notes": ["For the interpolation, each force constant is shared among its pair's periodic images, with weights that fall as the seventh power of their distance, and the shares are then adjusted to meet Born and Huang's conditions of rotational invariance and zero stress. That leaves the modes at the superlattice's own wavevectors as they were calculated.", "There are imaginary modes at 2 of the 6 wavevectors that were calculated. The lowest calculated mode is 57i cm⁻¹ at the zone-boundary point q = (1, 0, 0) ≡ (0, 1, 0). It has 68% of its kinetic energy on F and 32% on Ag. F moves furthest. So the crystal, as calculated, would distort at 0 K, unless zero-point motion prevents it. Heat can make such a structure stable, which harmonic phonons can't show.", "The sums over the modes don't count as values, since they need every mode to be real. With every imaginary mode, which is 0.8% of all, taken as a real one of the same size, the sums over the zone give a mean frequency of 216 cm⁻¹, a zero-point energy of 40.2 meV per atom, and at 298 K an entropy of 31.2 and a heat capacity of 22.3 J/(K·mol of atoms). The lowest gap in the spectrum runs from 444 to 456 cm⁻¹.", "It's calculated as a metal, without LO–TO splitting, so if the real crystal has a gap, the top of each band of modes may be too low.", "The dispersion's lines are in the reciprocal axes of the conventional cell, and run from Γ up to the wave that doubles the primitive cell. A point with * is interpolated, which is least sure for the lowest branches, and can make a real mode imaginary, or an imaginary one real. On a superlattice under 10 Å across, a low mode with * can be off by half or more, as one was in our test of HfVGe.", "The remaining notes are on the crystal's structure and ground state.", "Another structure of this formula, one from OQMD in space group P4_2/mnm, lies 15 meV per atom below the crystal.", "The crystal comes out as a metal with its U, which suits insulators: a U favours moments, and an order of charges or orbitals that would open a gap can be missed."]}, "run_times": {"this_property": ["Our DFT code, r²SCAN+U single point, 122 runs (spin-polarised): from 22 s (9 atoms, 512 k-points) to 2.2 min (18 atoms, 540 k-points) on 16 vCPUs (AMD EPYC), summing to 2.3 h.", "phonopy, phonon spectrum and thermal properties from given force constants (9 atoms): 2 s on 4 vCPUs (Intel Xeon).", "phonopy, phonon spectrum and thermal properties from given force constants (9 atoms): 2 s on 1 vCPU (Intel Xeon).", "phonopy, phonon density of states from given force constants (9 atoms): 1 s on 1 vCPU (Intel Xeon).", "phonopy, phonon dispersion from given force constants (9 atoms): 1 s on 1 vCPU (Intel Xeon).", "Together these used 37 vCPU-hours."]}}